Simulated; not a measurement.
{"formula": "CoIn2Te4", "space_group": "I-42m", "property": "refractive index and optical absorption", "method": {"name": "r²SCAN+rVV10 by independent particles, moved to HSE06's gap, without excitons, local fields, phonons or spin–orbit coupling", "program": "dft", "known_error": "We have no test on magnets, and in our tests on 54 other crystals with direct gaps over 1.2 eV, it missed the refractive index measured below the gap by 3% on average."}, "notes": ["In a magnet one shift for all transitions is crude, and those within an ion's own shell, which colour many such crystals, are missing. If p, d or f levels of Te form a band edge, spin–orbit coupling mixes them, which can brighten a weak or forbidden transition, though not one that parity forbids.", "Spin–orbit coupling, which is left out, narrows the band gap by an estimated 0.07 eV, and may move the onsets by as much.", "HSE06 can open a false gap in a magnetic chalcogenide, pnictide or intermetallic compound of V, Cr, Fe, Co or Ni that is really a metal, or make a real gap far too wide: in one of our tests three times the measured one.", "The onsets share the error of HSE06's gap. In our tests on 44 magnetic insulators of 3d metals, HSE06 missed the measured gap, mostly an edge of absorption, by 0.7 eV on average, and was usually too wide.", "The remaining notes are on the crystal's structure and ground state.", "Without a U, the gap in r²SCAN+rVV10 of a compound with moments on an open d shell can be several times too narrow.", "r²SCAN+rVV10 can choose the wrong magnetic order, or give one to a crystal that really has none.", "r²SCAN puts the magnetic metals Cr, Fe and Co too low in energy beside many of their compounds, so this crystal's energy above the hull may be too high."], "caution": "Some of these results are doubtful; see the notes after them.", "values": {"refractive_index_at_long_wavelengths": 2.99, "electronic_permittivity": 8.93, "refractive_index_at_589_nm": 3.96, "refractive_index_at_589_nm_by_polarisation": {"across c": 3.83, "along c": 4.22}, "birefringence_at_long_wavelengths": 0.128, "birefringence_at_589_nm": 0.544, "abbe_number": null, "onset_of_direct_absorption_at_1_per_μm_eV": 1.78, "onset_above_band_gap_eV": 0.29, "onset_of_direct_absorption_at_10_per_μm_eV": 2.03, "direct_absorption_at_589_nm_per_μm": 17, "efficiency_of_an_ideal_solar_cell_0.5_μm_thick_by_direct_absorption_percent": 22.3}, "structure": {"cell": {"a": 6.189, "c": 12.114}, "sites": [["Co", "2a", 0, 0, 0], ["In", "4d", 0, 0.5, 0.25], ["Te", "8i", 0.2417, 0.2417, 0.3949]], "relaxed_in": "r²SCAN+rVV10", "starting_structure": "a calculated one from the Alexandria database"}, "ground_state": {"method": "r²SCAN+rVV10", "program": "dft", "energy_above_hull_meV_per_atom": 43, "magnetic_order": "antiferromagnetic"}, "notes_on_the_results": {"notes": ["Every transition is moved up by 0.70 eV, which makes the least direct gap 1.73 eV, as in HSE06. The band gap in HSE06 is 1.49 eV, and without phonons nothing is absorbed between the two.", "The transition across r²SCAN+rVV10's least direct gap is weak: its Kane energy 2|p|²/m is 0.30 eV, as a mean over polarisations (0.45 across c and 0.00 along c). The first transition at that point whose mean Kane energy is 1 eV or more lies 1.01 eV higher.", "The polarisations' onsets lie close together: their spread, from where one reaches 1 per μm to where all do, is 0.07 eV.", "Up to 9 eV, the mean ε₂, smoothed by 0.1 eV, has peaks of 8.7 at 2.3 eV and 11 at 5.2 eV.", "Light of 589 nm lies above the direct gap, so the index there is the real part of a complex one, which we haven't tested and which can change fast with the wavelength. The mean index doesn't rise from 656 nm to 486, where it is 3.79 and 3.05, so it has no Abbe number.", "Sunlight (AM1.5G) offers 29.2 mA/cm² above the band gap of 1.49 eV, of which a film 500 nm thick on a mirror, with no reflection at its front, absorbs 20.4 by direct transitions. With only the radiative loss of a perfect absorber with that gap, a film's efficiency would be 22.3%.", "The order of its spins splits polarisations that the given structure makes alike, so the spread of the onsets is unsure, and the birefringence may owe something to that order."]}, "run_times": {"this_property": ["HSE06 single point with band energies (14 atoms, 25 k-points, bands at 8 k-points, spin-polarised): 2.0 min on 16 vCPUs (AMD EPYC).", "r²SCAN+rVV10 single point with independent-particle optics (14 atoms, 108 k-points, 197 bands, k·p interpolation between the k-points, spin-polarised): 2.4 min on 16 vCPUs (AMD EPYC).", "r²SCAN+rVV10 single point with independent-particle optics (14 atoms, 108 k-points, 1 k-point for the optics, 34 empty bands, spin-polarised): 1.9 min on 16 vCPUs (AMD EPYC).", "Together these used 1.7 vCPU-hours."]}}